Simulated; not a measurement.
{"formula": "Sr2MgAu4Sn3", "space_group": "P-4m2", "property": "Bader charges", "method": {"name": "r²SCAN, with Bader's analysis of the density", "program": "our DFT code", "known_error": "In our tests on over 100 crystals, our DFT code's and VASP's mean charges of an element differed by 0.01 e in the median, and by about 0.3 e at most, in perchlorates, where our DFT code's match a calculation with all the electrons."}, "notes": ["Sites are numbered by element in the order of the structure's list, and are given only where an element's atoms differ by 0.05 e or more.", "A Bader charge is not an oxidation state: in a salt it's usually smaller, and in an alloy it also counts how the atoms share the space.", "Our own script averages the atoms' charges, and gives any maximum of the density on a bond between two like atoms of a non-metal or metalloid to those atoms.", "Electrons between the atoms, as in an electride, count as an atom's unless the density has a maximum there.", "The values leave out spin–orbit coupling."], "values": {"mean_charges_e": {"Sr": 1.44, "Mg": 1.52, "Au": -1.26, "Sn": 0.22}, "charges_of_unlike_sites_e": {"Au1": -0.88, "Au2": -0.87, "Au3": -1.65, "Sn1": 0.1, "Sn2": 0.28}, "mean_basin_volumes_Å3": {"Sr": 20.3, "Mg": 7.5, "Au": 30.9, "Sn": 24.8}}, "structure": {"cell": {"a": 4.678, "c": 11.25}, "sites": [["Sr", "2g", 0, 0.5, 0.262], ["Mg", "1a", 0, 0, 0], ["Au", "1c", 0.5, 0.5, 0.5], ["Au", "1d", 0, 0, 0.5], ["Au", "2g", 0, 0.5, 0.8704], ["Sn", "1b", 0.5, 0.5, 0], ["Sn", "2g", 0, 0.5, 0.6315]], "relaxed_in": "r²SCAN", "starting_structure": "a calculated one from the Alexandria database"}, "ground_state": {"method": "r²SCAN", "program": "our DFT code", "energy_above_hull_meV_per_atom": 21, "magnetic_order": "none"}, "run_times": {"this_property": ["Our DFT code, r²SCAN single point with Bader charges (10 atoms, 384 k-points): 51 s on 4 vCPUs (AMD EPYC)."]}}